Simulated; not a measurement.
{"formula": "Pr2Al3Ge4", "space_group": "Cmce", "property": "orbital make-up of the electronic states", "method": {"name": "r²SCAN, with Löwdin's projections of the states", "program": "our DFT code", "known_error": "In our tests on 61 crystals, our DFT code and VASP agreed within 0.05 eV on a centre and 1 point on a share nine times in ten, but another choice of orbitals often changes a share by 10 to 60% of itself, and typically moves a centre by 0.1 eV, or by 0.3 for an early metal's d and 0.7 for a metal's p."}, "notes": ["Our DFT code projects the states on free atoms' orbitals, made orthogonal by Löwdin's method, and our own script averages over energy, so counts and shares are approximate.", "A shell's centre is the mean energy of the middle 80% of its filled states, over all its element's atoms, and its marks are the means around their 10% and 90% points. Its count includes its share of the bonds, so a formally empty shell has one too.", "Energies are from the Fermi level, and states are counted down to −17 eV. A shell may have gaps between its marks, so its centre is a mean and needn't be a level. Weight in a distant band can pull a mark far out, and the centre too.", "Densities of states are of both spins, and are converged to about 5%, except beside narrow peaks and in dips. Those at the Fermi level are averaged over about 0.1 eV, so beside a steep edge they take in its tail.", "The rest of the states lies in shells that aren't named, such as most elements' outer s, or in no orbital, as between the atoms. Most metals' empty p shells aren't projected on, so their neighbours' counts and shares take in part of that weight.", "The d shell of Pr is wide enough to take in part of the neighbours' states, so its weight in the filled states and at the Fermi level can be too high.", "The remaining notes are on the crystal's structure and ground state.", "Pr is calculated as trivalent, with its 4f electrons held in the core, so their moment and levels are left out. Its PAW file is pslibrary's, regenerated with an added f projector that was set by agreement with VASP."], "values": {"filled_shells": {"Pr 5d": {"electrons_per_atom": 2.3, "centre_eV": -3.18, "lower_mark_eV": -8.4, "upper_mark_eV": -0.8}, "Al 3p": {"electrons_per_atom": 1.9, "centre_eV": -4.94, "lower_mark_eV": -10.1, "upper_mark_eV": -1.7}, "Ge 4s": {"electrons_per_atom": 1.4, "centre_eV": -8.79, "lower_mark_eV": -11.0, "upper_mark_eV": -3.3}, "Ge 4p": {"electrons_per_atom": 2.9, "centre_eV": -3.29, "lower_mark_eV": -6.7, "upper_mark_eV": -1.1}}, "states_at_the_fermi_level_per_eV_per_atom": 0.24, "mean_states_per_eV_per_atom_in_ranges_from_the_fermi_level": {"−1.5 to 0 eV": 0.27, "−0.3 to 0 eV": 0.23, "0 to 0.3 eV": 0.33, "0 to 1.5 eV": 0.55}, "shares_at_the_fermi_level_percent": {"Pr 5d": 35, "Ge 4p": 27, "Al 3p": 15, "Ge 4s": 7, "the rest": 17}, "states_at_the_fermi_level_per_eV_per_atom_of_its_element": {"Pr 5d": 0.37, "Al 3p": 0.11, "Ge 4s": 0.036, "Ge 4p": 0.15}}, "structure": {"cell": {"a": 6.135, "b": 15.029, "c": 7.98}, "sites": [["Pr", "8f", 0, 0.114, 0.4176], ["Al", "4a", 0, 0, 0], ["Al", "8e", 0.25, 0.2844, 0.25], ["Ge", "8e", 0.25, 0.4521, 0.25], ["Ge", "8f", 0, 0.1874, 0.0532]], "relaxed_in": "r²SCAN", "starting_structure": "a calculated one from the Materials Project"}, "ground_state": {"method": "r²SCAN", "program": "our DFT code", "energy_above_hull_meV_per_atom": 58, "magnetic_order_without_4f_moments": "none"}, "notes_on_the_results": {"notes": ["Within 1.5 eV of the Fermi level the density of states, per eV and atom and averaged over about 0.1 eV, is highest (0.66) at +1.00 eV. Within 1.5 eV of the Fermi level it is lowest (0.17) at −0.45 eV."]}, "run_times": {"this_property": ["Our DFT code, r²SCAN single point with density of states (18 atoms, 180 k-points, 1,296-point k-mesh for the density of states): 76 s on 16 vCPUs (AMD EPYC)."]}}